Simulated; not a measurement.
{"formula": "SrYNiTe3", "space_group": "C2/m", "property": "relaxed structure and formation energy", "method": {"name": "r²SCAN+rVV10", "program": "dft"}, "notes": ["A learned potential took the relaxation's first steps, and DFT finished it. No distortion of lower symmetry was looked for, except any that an order of spins or orbitals brings, so the crystal may be unstable against one.", "The values with spin–orbit coupling rest on a further run, with no atom moved and the spins started along c. All the others leave it out.", "The hull is built from a list of measured and predicted phases of these elements, in the same method. Most of those were relaxed by a learned potential and then loosely by DFT, which in a few left the potential's cell as it was.", "In our tests the cohesive energies of 22 transition metals missed by 0.4 eV per atom on average, and a compound carries its elements' errors in proportion.", "The states at the Fermi level are averaged over about 0.1 eV.", "A label such as Y1 counts that element's sites, in the structure's order.", "Our list of phases has no other structure of this formula, so none was compared.", "r²SCAN+rVV10 can give a metal moments that are too large, or that the real one lacks, and can choose the wrong order."], "structure": {"cell": {"a": 14.426, "b": 4.3, "c": 11.237, "beta": 92.9}, "sites": [["Sr", "4i", 0.2476, 0, 0.2631], ["Y", "2a", 0, 0, 0], ["Y", "2c", 0, 0, 0.5], ["Ni", "4i", 0.4748, 0, 0.7578], ["Te", "4i", 0.0779, 0, 0.7538], ["Te", "4i", 0.3585, 0, 0.9256], ["Te", "4i", 0.3615, 0, 0.566]], "relaxed_in": "r²SCAN+rVV10", "before_relaxation": {"source": "a calculated one from the Alexandria database", "space_group": "Cmcm", "cell": {"a": 4.267, "b": 14.6, "c": 11.292}, "sites": [["Sr", "4c", 0, 0.248, 0.25], ["Y", "4a", 0, 0, 0], ["Ni", "4c", 0, 0.5263, 0.25], ["Te", "4c", 0, 0.9246, 0.25], ["Te", "8f", 0, 0.3592, 0.5702]]}}, "values": {"formation_energy_eV_per_atom": -1.327, "energy_above_hull_meV_per_atom": 92, "cohesive_energy_eV_per_atom": 4.45, "band_gap_eV": 0.0, "states_at_fermi_level_per_eV_per_atom": 0.26, "unenhanced_sommerfeld_coefficient_mJ_per_K2_per_mol_of_atoms": 0.62, "density_g_per_cm3": 5.9, "volume_Å3_per_atom": 29.01, "magnetic_order": "antiferromagnetic", "kind_of_order_is_decided_in_this_method": true, "net_moment_μB_per_formula_unit": 0.0, "formation_energy_with_spin_orbit_eV_per_atom": -1.319, "band_gap_with_spin_orbit_eV": 0.0, "states_at_fermi_level_with_spin_orbit_per_eV_per_atom": 0.28, "dimensions_of_bonding": 3, "is_polar": false, "nearest_neighbours_Å": {"Ni–Te": 2.59, "Y–Te": 3.01, "Sr–Te": 3.32}, "neighbours": {"Sr": "8 Te (7 at 3.32 to 3.70 and 1 at 4.19 Å) and 3 Ni (2 at 3.86 and 1 at 4.02 Å) [1 more Te at 4.69 Å]", "Y1": "6 Te (2 at 3.04 and 4 at 3.05 Å) and 4 Ni at 3.47 Å [YTe₆ octahedron]", "Y2": "6 Te (2 at 3.01 and 4 at 3.05 Å) [YTe₆ octahedron]", "Ni": "4 Te (1 at 2.59, 2 at 2.62 and 1 at 2.64 Å) and 2 Y at 3.47 Å [NiTe₄ tetrahedron, angles 101 to 114°]", "Te1": "2 Ni at 2.62 Å (111° apart), 2 Y at 3.01 and 3.04 Å and 2 Sr at 3.32 Å", "Te2": "1 Ni at 2.59 Å, 2 Y at 3.05 Å and 3 Sr (2 at 3.34 and 1 at 4.19 Å)", "Te3": "1 Ni at 2.64 Å, 2 Y at 3.05 Å and 3 Sr (2 at 3.33 and 1 at 3.70 Å)"}, "lowest_mixture_of_other_formulas": [{"formula": "SrY2Te4", "space_group": "Pnma", "share_of_atoms": 0.583, "formation_energy_eV_per_atom": -1.789, "structure_is_by_analogy": true}, {"formula": "Ni3Te2", "space_group": "R32", "share_of_atoms": 0.208, "formation_energy_eV_per_atom": -0.168, "structure_is_by_analogy": true}, {"formula": "SrTe", "space_group": "Fm-3m", "share_of_atoms": 0.167, "formation_energy_eV_per_atom": -2.04, "structure_is_from": "the Materials Project"}, {"formula": "Ni", "share_of_atoms": 0.042}], "energy_above_that_mixture_meV_per_atom": 92}, "notes_on_the_results": {"notes": ["The crystal's relaxation began in space group Cmcm with 12 atoms in the primitive cell, and didn't keep that symmetry.", "Through its 8 Te, Sr shares faces with 2 Sr, edges with 4 Sr, 6 Y and 3 Ni, and corners with 4 Y and 4 Ni. Through its 6 Te, each Y shares edges with 6 Sr, 2 Y and 4 Ni, and corners with 4 Sr and 2 Y (Y–Te–Y 136°). Through its 4 Te, Ni shares edges with 3 Sr and 4 Y, and corners with 4 Sr and 2 Ni (Ni–Te–Ni 111°).", "The formation energy is relative to fcc Sr (ferromagnetic in r²SCAN+rVV10, unlike the real metal; the moments lower that metal by about 8 meV per Sr atom), hcp Y (ferromagnetic in r²SCAN+rVV10, unlike the real metal; the moments lower that metal by about 40 meV per Y atom), ferromagnetic fcc Ni and trigonal Te.", "The Ni₃Te₂ in the mixture lies 9 meV per atom below a measured form, which is in space group P2_1/m (COD 1533591)."], "on_the_method": {"known_error": "On compounds with a large volume per atom in our tests, it missed measured formation enthalpies by 0.06 eV per atom and volumes by 1.7% on average. Its competing phases and elements may have used any of our builds. Put on one zero, their energies agreed within 0.13 meV per atom in nine of ten, but about one magnetic run in fifty ended in another state."}}, "run_times": {"relaxation_and_ground_state": ["The learned potential PET-OMat, first guess at the structure, which DFT may not use (12 atoms): 9 s on 4 vCPUs (Intel Xeon).", "r²SCAN+rVV10 single point, 2 runs (12 atoms): 15 s (144 k-points, light settings) and 23 s (24 k-points, spin-polarised) on 4 vCPUs (Intel Xeon).", "r²SCAN+rVV10 single point, 19 runs (spin-polarised): from 11 s (12 atoms, 144 k-points, light settings) to 5.1 min (24 atoms, 160 k-points) on 16 vCPUs, summing to 21 min.", "r²SCAN+rVV10 relaxation, 2 runs (spin-polarised, 6 steps): 46 s (12 atoms, 108 k-points) and 4.2 min (24 atoms, 81 k-points) on 16 vCPUs (Intel Xeon).", "r²SCAN+rVV10 single point with band energies (24 atoms, 160 k-points, bands at 138 k-points, spin-polarised): 6.0 min on 16 vCPUs (Intel Xeon).", "r²SCAN+rVV10 single point with density of states (24 atoms, 48 k-points, 384-point k-mesh for the density of states, spin-polarised): 2.3 min on 16 vCPUs (Intel Xeon).", "r²SCAN+rVV10+SOC single point with density of states (24 atoms, 48 k-points, 384-point k-mesh for the density of states): 10 min on 16 vCPUs (Intel Xeon).", "Together these used 12 vCPU-hours."]}}